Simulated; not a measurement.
{"formula": "LaMgSi2", "space_group": "I4_1/amd", "property": "shifts of the vibrations at Γ with pressure", "method": {"name": "harmonic modes at Γ, from force constants by perturbation theory in r²SCAN, in cells with 2% less and more volume, with the shape and atoms relaxed", "program": "The DFT code, with our own scripts for the modes and their slopes", "known_error": "In our only test on a metal, Sb, the slope was nearly twice the measured one, while in 14 insulators without moments, half of 62 measured slopes, all under 10 cm⁻¹ per GPa, were met within 0.4."}, "notes": ["A Grüneisen parameter is −d ln ν/d ln V, and a slope is that times the frequency over the bulk modulus, both at zero pressure and 0 K.", "In our tests, two codes' Grüneisen parameters differed by up to 0.15 for lines above 170 cm⁻¹, and mostly by up to 0.4 for those from 90 to 150, and none under 90 was compared. For a line near 90 cm⁻¹ that pressure softens fast, they were −5.9 and −4.4.", "In our tests on 20 non-magnetic metals in r²SCAN, 1.5 times the k-points along each axis changed the highest line's Grüneisen parameter by 3% or less in 18, and by 10 and 14% in the other two.", "The k-points can move a metal's low modes far: in our tests a denser mesh raised one by half in one metal, and made a large imaginary one real in another."], "caution": "Some of these results are doubtful; see the notes after them.", "values": {"highest_mode_slope_cm-1_per_GPa": 6.8, "highest_mode_gruneisen_parameter": 1.11, "least_gruneisen_parameter_of_modes_from_50_cm-1": 1.06, "modes": [{"frequency_cm-1": 56, "symmetry": "Eu", "allowed_in": "infrared", "gruneisen_parameter": 1.6, "slope_cm-1_per_GPa": 1.2, "kinetic_energy_and_motion": "La 77%, Si 23%"}, {"frequency_cm-1": 70, "symmetry": "Eg", "allowed_in": "Raman", "gruneisen_parameter": 1.5, "slope_cm-1_per_GPa": 1.4, "kinetic_energy_and_motion": "La 66%, Mg 19%, Si 15%"}, {"frequency_cm-1": 87, "symmetry": "B2u", "allowed_in": "neither Raman nor infrared", "gruneisen_parameter": 1.3, "slope_cm-1_per_GPa": 1.5, "kinetic_energy_and_motion": "La 89%"}, {"frequency_cm-1": 97, "symmetry": "Eg", "allowed_in": "Raman", "gruneisen_parameter": 1.7, "slope_cm-1_per_GPa": 2.2, "kinetic_energy_and_motion": "La 91%"}, {"frequency_cm-1": 108, "symmetry": "B1g", "allowed_in": "Raman", "gruneisen_parameter": 1.4, "slope_cm-1_per_GPa": 2.0, "kinetic_energy_and_motion": "La 87%"}, {"frequency_cm-1": 118, "symmetry": "A1g", "allowed_in": "Raman", "gruneisen_parameter": 1.4, "slope_cm-1_per_GPa": 2.3, "kinetic_energy_and_motion": "La 99%"}, {"frequency_cm-1": 134, "symmetry": "Eg", "allowed_in": "Raman", "gruneisen_parameter": 1.3, "slope_cm-1_per_GPa": 2.3, "kinetic_energy_and_motion": "Si 82%"}, {"frequency_cm-1": 138, "symmetry": "Eu", "allowed_in": "infrared", "gruneisen_parameter": 1.7, "slope_cm-1_per_GPa": 3.1, "kinetic_energy_and_motion": "Mg 61%, Si 26%"}, {"frequency_cm-1": 148, "symmetry": "Eg", "allowed_in": "Raman", "gruneisen_parameter": 1.7, "slope_cm-1_per_GPa": 3.4, "kinetic_energy_and_motion": "Mg 45%, Si 28%, La 27%"}, {"frequency_cm-1": 153, "symmetry": "Eu", "allowed_in": "infrared", "gruneisen_parameter": 1.8, "slope_cm-1_per_GPa": 3.7, "kinetic_energy_and_motion": "Si 79%, La 20%"}, {"frequency_cm-1": 182, "symmetry": "A2u", "allowed_in": "infrared", "gruneisen_parameter": 1.39, "slope_cm-1_per_GPa": 3.4, "kinetic_energy_and_motion": "Si 50%, La 36%"}, {"frequency_cm-1": 196, "symmetry": "B1g", "allowed_in": "Raman", "gruneisen_parameter": 1.36, "slope_cm-1_per_GPa": 3.6, "kinetic_energy_and_motion": "Mg 46%, Si 42%"}, {"frequency_cm-1": 199, "symmetry": "Eu", "allowed_in": "infrared", "gruneisen_parameter": 1.32, "slope_cm-1_per_GPa": 3.5, "kinetic_energy_and_motion": "Si 76%, Mg 17%"}, {"frequency_cm-1": 200, "symmetry": "B2u", "allowed_in": "neither Raman nor infrared", "gruneisen_parameter": 1.55, "slope_cm-1_per_GPa": 4.2, "kinetic_energy_and_motion": "Si 85%"}, {"frequency_cm-1": 211, "symmetry": "A1g", "allowed_in": "Raman", "gruneisen_parameter": 1.85, "slope_cm-1_per_GPa": 5.2, "kinetic_energy_and_motion": "Mg 100%"}, {"frequency_cm-1": 211, "symmetry": "B2u", "allowed_in": "neither Raman nor infrared", "gruneisen_parameter": 1.81, "slope_cm-1_per_GPa": 5.2, "kinetic_energy_and_motion": "Mg 95%"}, {"frequency_cm-1": 213, "symmetry": "Eg", "allowed_in": "Raman", "gruneisen_parameter": 1.28, "slope_cm-1_per_GPa": 3.7, "kinetic_energy_and_motion": "Mg 51%, Si 47%"}, {"frequency_cm-1": 213, "symmetry": "Eu", "allowed_in": "infrared", "gruneisen_parameter": 1.35, "slope_cm-1_per_GPa": 3.9, "kinetic_energy_and_motion": "Si 58%, Mg 36%"}, {"frequency_cm-1": 222, "symmetry": "Eu", "allowed_in": "infrared", "gruneisen_parameter": 1.8, "slope_cm-1_per_GPa": 5.4, "kinetic_energy_and_motion": "Si 86%"}, {"frequency_cm-1": 223, "symmetry": "Eg", "allowed_in": "Raman", "gruneisen_parameter": 1.77, "slope_cm-1_per_GPa": 5.3, "kinetic_energy_and_motion": "Si 93%"}, {"frequency_cm-1": 257, "symmetry": "A2u", "allowed_in": "infrared", "gruneisen_parameter": 1.7, "slope_cm-1_per_GPa": 5.9, "kinetic_energy_and_motion": "Mg 74%, Si 26%"}, {"frequency_cm-1": 267, "symmetry": "A1g", "allowed_in": "Raman", "gruneisen_parameter": 1.23, "slope_cm-1_per_GPa": 4.4, "kinetic_energy_and_motion": "Si 100%"}, {"frequency_cm-1": 303, "symmetry": "B1g", "allowed_in": "Raman", "gruneisen_parameter": 1.46, "slope_cm-1_per_GPa": 6.0, "kinetic_energy_and_motion": "Si 56%, Mg 42%"}, {"frequency_cm-1": 312, "symmetry": "Eu", "allowed_in": "infrared", "gruneisen_parameter": 1.85, "slope_cm-1_per_GPa": 7.8, "kinetic_energy_and_motion": "Mg 74%, Si 26%"}, {"frequency_cm-1": 314, "symmetry": "Eg", "allowed_in": "Raman", "gruneisen_parameter": 1.86, "slope_cm-1_per_GPa": 7.9, "kinetic_energy_and_motion": "Mg 72%, Si 28%"}, {"frequency_cm-1": 390, "symmetry": "Eg", "allowed_in": "Raman", "gruneisen_parameter": 1.81, "slope_cm-1_per_GPa": 9.5, "kinetic_energy_and_motion": "Si 99%; stretches Si–Si"}, {"frequency_cm-1": 423, "symmetry": "A2u", "allowed_in": "infrared", "gruneisen_parameter": 1.14, "slope_cm-1_per_GPa": 6.5, "kinetic_energy_and_motion": "Si 98%; stretches Si–Si"}, {"frequency_cm-1": 425, "symmetry": "B2u", "allowed_in": "neither Raman nor infrared", "gruneisen_parameter": 1.06, "slope_cm-1_per_GPa": 6.1, "kinetic_energy_and_motion": "Si 100%; stretches Si–Si"}, {"frequency_cm-1": 446, "symmetry": "B1g", "allowed_in": "Raman", "gruneisen_parameter": 1.21, "slope_cm-1_per_GPa": 7.2, "kinetic_energy_and_motion": "Si 99%; stretches Si–Si"}, {"frequency_cm-1": 452, "symmetry": "A1g", "allowed_in": "Raman", "gruneisen_parameter": 1.11, "slope_cm-1_per_GPa": 6.8, "kinetic_energy_and_motion": "Si 100%; stretches Si–Si"}], "bulk_modulus_GPa": 74, "percent_change_of_axes_for_1_percent_of_volume": {"a": 0.36, "c": 0.27}}, "structure": {"origin_choice": 2, "cell": {"a": 4.331, "c": 36.938}, "sites": [["La", "8e", 0, 0.25, 0.2982], ["Mg", "8e", 0, 0.25, 0.125], ["Si", "8e", 0, 0.25, 0.7641], ["Si", "8e", 0, 0.25, 0.8271]], "relaxed_in": "r²SCAN", "starting_structure": "a calculated one from the Materials Project"}, "ground_state": {"method": "r²SCAN", "program": "dft", "energy_above_hull_meV_per_atom": 0, "magnetic_order": "none"}, "notes_on_the_results": {"notes": ["If it's really a metal, free electrons largely hide the infrared lines.", "A separate calculation of its harmonic spectrum, by frozen waves, found no imaginary mode at its own wavevectors."]}, "run_times": {"this_property": ["r²SCAN relaxation in a fixed cell, 5 runs (16 atoms, 256 k-points): from 9 s to 20 s (both of those: 3 steps) on 16 vCPUs (AMD EPYC), summing to 75 s.", "r²SCAN DFPT Γ-point phonons with their ground state, 3 runs (16 atoms, 256 k-points): 13 to 24 min each on 16 vCPUs (AMD EPYC), summing to 58 min.", "Together these used 16 vCPU-hours."]}}